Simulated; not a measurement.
{"series": "The hops that limit the travel of guests with a vacancy of As in zinc-blende GaAs, at the charge +1", "what_changes": "the guest", "about": "These values are gathered from the members' own records, and the series may have further members that aren't given here. A pair of members is compared in the methods that have both. The methods disagree on it if two put it in opposite orders, each by more than any stated margin, and it's otherwise too close to tell if one is within that margin. Signs are counted likewise. A percentage is null where the mean size is within the margin. Agreement between methods doesn't show that they're right.", "quantities": [{"quantity": "the migration volume, in Å³", "methods_and_checks": ["Plane-wave PAW DFT, from supercells' stresses, with each method on its own lattice. This kind missed its check against measurements. The main methods missed five measured migration volumes, all small, by 93% of their mean size on average. Only one was in a host with a gap, germanium, where r²SCAN has the right sign but over twice the size. No saddle's anisotropy was checked. A migration volume can depend on the supercell's size, mostly in oxides and Ge. In r²SCAN a larger supercell changed 13 of 77 migration volumes by over 10% and 0.5 Å³, with a median of 19% among those. Ten of them were among the 32 in oxides, and two among the five in Ge."], "members": [{"member": "N on a site of As paired with a vacancy of As", "note": "The atom that moves most is N.", "r²SCAN": 9.3, "HSE06": 9.4, "DD-r²SCAN": 9.2}, {"member": "P on a site of As paired with a vacancy of As", "note": "The atom that moves most is P.", "r²SCAN": 5.6, "HSE06": 9.5, "PBEsol": 5.4}], "agreement": {"margin": 0.7, "all methods": {"on_each_member's_sign": {"agree": 2, "disagree": 0}, "on_each_pair's_order": {"agree": 0, "disagree": 0, "too_close_to_tell": 1}}, "HSE06 against r²SCAN": {"on_each_member's_sign": {"agree": 2, "disagree": 0}, "on_each_pair's_order": {"agree": 0, "disagree": 0, "too_close_to_tell": 1}, "mean_difference": 2.0, "mean_absolute_difference_as_percent_of_the_mean_size": 26.8, "mean_absolute_difference_in_changes_between_members_as_percent_of_their_mean_size": 102.7}}}]}